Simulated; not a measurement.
{"formula": "Cs2MgPuBr6", "space_group": "Fm-3m", "property": "band gap", "method": {"name": "HSE06, without phonons or spin–orbit coupling", "program": "dft", "known_error": "We have no test on such magnets, and in our tests on four magnetic dioxides of actinides HSE06 missed the measured gap by 0.3 eV on average."}, "notes": ["The least direct gap is taken within one spin.", "Spin–orbit coupling, which is left out, splits the 5f bands of plutonium, and may change this gap markedly.", "HSE06 with spin–orbit coupling isn't set up here for magnets.", "The remaining notes are on the crystal's structure and ground state.", "A partly filled 5f shell has several states in r²SCAN, and a calculation can end in one that is up to 0.1 eV per atom above the lowest, with another gap and another ranking of the magnetic orders. In our tests, r²SCAN put plutonium's dihalides, Pu₂Cl₅ and Pu₂Br₅ 50 to 150 meV per atom below mixtures of the metal and the trihalide. That is doubtful, since a study of the phase diagram of Pu and PuCl₃ found no lower chloride (Los Alamos report LADC-5728).", "r²SCAN puts the filled 5f levels of plutonium too high and the empty ones too low, so the real gap may be much wider than r²SCAN's, as it was by 1.5 to 2 eV in our tests of three dioxides.", "r²SCAN+rVV10 can choose the wrong magnetic order, or give one to a crystal that really has none."], "caution": "Some of these results are doubtful; see the notes after them.", "values": {"band_gap_eV": 1.32, "gap_type": "indirect, but nearly direct", "valence_top_at": "L", "conduction_bottom_at": "Γ", "least_direct_gap_eV": 1.35, "least_direct_gap_at": "Γ", "band_gap_with_spin_orbit_eV": null}, "structure": {"cell": {"a": 11.189}, "sites": [["Cs", "8c", 0.25, 0.25, 0.25], ["Mg", "4a", 0, 0, 0], ["Pu", "4b", 0.5, 0.5, 0.5], ["Br", "24e", 0.237, 0, 0]], "relaxed_in": "r²SCAN+rVV10", "starting_structure": "a calculated one from the Alexandria database"}, "ground_state": {"method": "r²SCAN+rVV10", "program": "dft", "energy_above_hull_meV_per_atom": 28, "band_gap_eV": 0.22, "band_gap_with_spin_orbit_eV": 0.0, "magnetic_order": "ferromagnetic"}, "notes_on_the_results": {"notes": ["Both edges belong to the majority spin.", "HSE06's state is the lower of two that were found with the d or f orbitals filled differently, by 74 meV per atom.", "The remaining notes are on the crystal's structure and ground state.", "The ground state's moments on plutonium are the spins alone, without the orbital moments that spin–orbit coupling brings. The real moments on plutonium, and their order, may be quite different, or they may vanish."]}, "run_times": {"this_property": ["HSE06 single point with band energies, 2 runs (10 atoms, 3×3×3 k-mesh, bands at 3 k-points, spin-polarised): 1.7 to 2.7 min each on 16 vCPUs (Intel Xeon).", "PBEsol+U single point, 2 runs (10 atoms, 2×2×2 k-mesh, spin-polarised): 12 to 15 s each on 4 vCPUs (Intel Xeon).", "PBEsol+U search for the lowest filling of the orbitals (10 atoms, 2×2×2 k-mesh, spin-polarised, light settings): 36 s on 4 vCPUs (Intel Xeon).", "Together these used 75 vCPU-minutes."]}}